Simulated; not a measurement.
{"formula": "Ti2MnIr2AgAl2", "space_group": "P-4m2", "property": "Mössbauer parameters", "of": {"nucleus": "193Ir"}, "method": {"name": "r²SCAN", "program": "dft", "known_error": "These runs use's own PAW data, which differ from the ground state's."}, "notes": ["Spin–orbit coupling is left out, which can move the gradients at and beside Ir. In our tests it moved some heavy elements' by next to nothing, and Bi's in Bi₂Se₃ by over half."], "structure": {"cell": {"a": 4.276, "c": 6.211}, "sites": [["Ti", "2g", 0, 0.5, 0.2326], ["Mn", "1a", 0, 0, 0], ["Ir", "1b", 0.5, 0.5, 0], ["Ir", "1d", 0, 0, 0.5], ["Ag", "1c", 0.5, 0.5, 0.5], ["Al", "2g", 0, 0.5, 0.7595]], "relaxed_in": "r²SCAN", "starting_structure": "a calculated one from the Open Quantum Materials Database"}, "values": {"sites": {"Ir1": {"isomer_shift_mm_per_s": 1.3, "quadrupole_splitting_mm_per_s": 1.53, "Vzz_1e21_V_per_m2": 9.9, "asymmetry": 0, "Vzz_axis": "along c"}, "Ir2": {"isomer_shift_mm_per_s": 0.7, "quadrupole_splitting_mm_per_s": -1.68, "Vzz_1e21_V_per_m2": -10.9, "asymmetry": 0, "Vzz_axis": "along c"}}, "mean_isomer_shift_mm_per_s": 1.0}, "ground_state": {"method": "r²SCAN", "program": "dft", "energy_above_hull_meV_per_atom": 63, "magnetic_order": "none"}, "notes_on_the_results": {"notes": ["The parameters are for atoms at rest. Velocities are for the γ ray of 73 keV. The splitting has the sign of eQVzz, for the ground level's tabulated quadrupole moment Q of +751 mb (Stone, IAEA, INDC(NDS)-0833, 2021). A site's number counts its element's sites in the structure's order.", "By Löwdin's projections in the DFT code, Ir1's d orbitals hold 8.04 electrons, and dxy + dx²−y² − (dxz + dyz)/2 − dz² is −0.12, with z along the axis of Vzz; Ir2's d orbitals hold 8.16 electrons, and dxy + dx²−y² − (dxz + dyz)/2 − dz² is +0.10, with z along the axis of Vzz. These counts move charge from anions to cations, so they compare only between sites with like neighbours, and to about 0.03 electron. A positive imbalance makes Vzz more positive, but uneven p orbitals, which aren't counted, often outweigh it.", "The isomer shift is against Ir metal, from the density at the nucleus by a straight line that is fitted to the measured shifts of 7 sites. So few sites make the known error itself unsure, and five of them are complex ions, which we calculated in salts of our own choice."]}, "run_times": {"this_property": ["r²SCAN single point with electric field gradients (8 atoms, 3,528 k-points): 57 s on 4 vCPUs (Intel Xeon).", "r²SCAN single point with electric field gradients on a coarser k-mesh as a check (8 atoms, 1,620 k-points): 37 s on 4 vCPUs (Intel Xeon).", "r²SCAN single point (8 atoms, 768 k-points): 23 s on 4 vCPUs (AMD EPYC).", "Together these used 7.8 vCPU-minutes."]}}